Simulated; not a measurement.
{"formula": "SrNi2(AsO4)2·2H2O", "space_group": "C2/m", "property": "Bader charges", "method": {"name": "r²SCAN+U (U = 2.4 eV on Ni), with Bader's analysis of the density", "program": "our DFT code", "known_error": "In our tests on over 100 crystals, our DFT code's and VASP's mean charges of an element differed by 0.01 e in the median, and by about 0.3 e at most, in perchlorates, where our DFT code's match a calculation with all the electrons."}, "notes": ["Sites are numbered by element in the order of the structure's list, and are given only where an element's atoms differ by 0.05 e or more.", "A Bader charge is not an oxidation state: in a salt it's usually smaller, and in an alloy it also counts how the atoms share the space.", "Our own script averages the atoms' charges, and gives any maximum of the density on a bond between two like atoms of a non-metal or metalloid to those atoms.", "The remaining notes are on the crystal's structure and ground state.", "In our tests on oxides of divalent Mn or Ni, the gap in r²SCAN with a U was mostly too narrow, by up to 1.8 eV.", "r²SCAN+U can choose the wrong magnetic order, or give one to a crystal that really has none."], "values": {"mean_charges_e": {"Sr": 1.7, "Ni": 1.4, "H": 0.64, "As": 2.82, "O": -1.27}, "charges_of_unlike_sites_e": {"H1": 0.62, "H2": 0.67}, "mean_basin_volumes_Å3": {"Sr": 17.3, "Ni": 8.8, "H": 1.5, "As": 7.6, "O": 13.9}}, "structure": {"cell": {"a": 9.218, "b": 6.164, "c": 7.544, "beta": 114.37}, "sites": [["Sr", "2a", 0, 0, 0], ["Ni", "4f", 0.25, 0.25, 0.5], ["H", "4i", 0.0779, 0, 0.6312], ["H", "4i", 0.2502, 0, 0.7855], ["As", "4i", 0.416, 0, 0.2248], ["O", "4i", 0.1848, 0, 0.6363], ["O", "4i", 0.2832, 0, 0.9928], ["O", "4i", 0.2992, 0, 0.3525], ["O", "8j", 0.029, 0.2721, 0.2738]], "relaxed_in": "r²SCAN+U (U = 2.4 eV on Ni)", "starting_structure": "a calculated one from the Open Quantum Materials Database"}, "ground_state": {"method": "r²SCAN+U", "program": "our DFT code", "energy_above_hull_meV_per_atom": 0, "magnetic_order": "antiferromagnetic"}, "run_times": {"this_property": ["Our DFT code, r²SCAN+U single point with Bader charges (38 atoms, 96 k-points, spin-polarised): 2.3 min on 16 vCPUs (Intel Xeon)."]}}